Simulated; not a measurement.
{"formula": "Ag2MnSnS4", "space_group": "Pmn2_1", "property": "band gap", "method": {"name": "HSE06, without phonons or spin–orbit coupling, but for the values that name the coupling", "program": "dft", "known_error": "In our tests on eight chalcogenides of divalent manganese, HSE06 missed the measured gap by 0.3 eV on average, and was about 1 eV too narrow in the one oxide."}, "notes": ["Whether the gap is direct is judged in the zone of the magnetic cell, which is twice as large as the crystal's primitive cell and folds its bands.", "That is with the moments along c, and is only an estimate, since a magnet's band edges may be other states in the two methods.", "The remaining notes are on the crystal's structure and ground state.", "r²SCAN can choose the wrong magnetic order, or give one to a crystal that really has none."], "caution": "The crystal's structure or ground state is in some doubt; see the notes after the results.", "structure": {"cell": {"a": 7.896, "b": 7.143, "c": 6.694}, "sites": [["Ag", "4b", 0.253, 0.1725, 0], ["Mn", "2a", 0, 0.6576, 0.0176], ["Sn", "2a", 0, 0.3362, 0.5139], ["S", "2a", 0, 0.3465, 0.1531], ["S", "2a", 0, 0.6459, 0.6568], ["S", "4b", 0.2495, 0.8321, 0.1222]], "relaxed_in": "r²SCAN", "starting_structure": "a calculated one from the Materials Project"}, "values": {"band_gap_eV": 1.71, "gap_type": "direct", "least_direct_gap_eV": 1.71, "band_gap_with_spin_orbit_eV": 1.71}, "measured": ["Measured on Ag2MnSnS4 (monoclinic): band gap 2.0 eV."], "ground_state": {"method": "r²SCAN", "program": "dft", "energy_above_hull_meV_per_atom": 5, "band_gap_eV": 1.02, "band_gap_with_spin_orbit_eV": 1.02, "magnetic_order": "antiferromagnetic"}, "notes_on_the_results": {"notes": ["Spin–orbit coupling doesn't change the gap in r²SCAN on this structure, and so is taken not to change HSE06's.", "The remaining notes are on the crystal's structure and ground state.", "The crystal lies 5 meV per atom above another structure of this formula, one built by analogy with a form of Ag₂ZnSnS₄, in space group I-4."]}, "run_times": {"this_property": ["HSE06 single point with band energies (32 atoms, 12 k-points, bands at 4 k-points, spin-polarised): 2.6 min on 32 vCPUs (Intel Xeon)."]}}